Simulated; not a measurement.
{"formula": "SrCo(PO4)2", "space_group": "C2/m", "property": "electronic permittivity and Born charges", "method": {"name": "HSE06 perturbation theory, with the ions held, on the structure from r²SCAN+U (U = 2.3 eV on Co), in its magnetic order", "program": "dft", "known_error": "In our tests of HSE06 on 15 magnetic insulators, beside four in which it gave no value or didn't finish, the electronic permittivity was typically 6% from the measured one, and no crystal's mean error was much over 10%, except in two compounds of Eu, whose values were 20 and 51% too high."}, "notes": ["The indices and the reflectance, at normal incidence, hold well below the gap and above the vibrations, and the polarisability is by Clausius and Mossotti's relation. A single permittivity is a mean over directions, and the single index and the reflectance follow from the mean electronic permittivity. The principal indices are listed lowest first, and the birefringence is their spread.", "Tensors have x along a and y in the plane of a and b, and a Born tensor is that of the atom at its site's listed position, with a row for each direction of the field. An element's sites are numbered in the structure's order.", "The structure's stability wasn't tested in HSE06.", "The remaining notes are on the crystal's structure and ground state.", "In our tests on oxides, the gap in r²SCAN with a U missed measured ones by 0.5 eV on average, and was about as often too wide as too narrow.", "r²SCAN+U can choose the wrong magnetic order, or give one to a crystal that really has none."], "caution": "Some of these results are doubtful; see the notes after them.", "values": {"electronic_permittivity": 4.21, "refractive_index": 2.05, "principal_refractive_indices": [1.866, 2.051, 2.221], "birefringence": 0.356, "reflectance_below_the_gap": 0.119, "electronic_polarisability_Å3_per_formula_unit": 17.6, "electronic_permittivity_tensor": [[4.93, 0, -0.03], [0, 4.21, 0], [-0.03, 0, 3.48]], "born_charges_e": [{"site": "Sr", "mean": 2.72, "tensor": [[2.34, 0, 0.04], [0, 2.18, 0], [-0.38, 0, 3.63]]}, {"site": "Co", "mean": 4.06, "tensor": [[5.87, 0, -0.41], [0, 4.06, 0], [0.55, 0, 2.27]]}, {"site": "P", "mean": 4.64, "tensor": [[5.23, 0, 2.46], [0, 5.46, 0], [-0.68, 0, 3.22]]}, {"site": "O1", "mean": -2.06, "tensor": [[-4.06, 0, -2.26], [0, -0.93, 0], [-0.66, 0, -1.19]]}, {"site": "O2", "mean": -1.93, "tensor": [[-1.82, 0, 0.04], [0, -1.66, 0], [0.69, 0, -2.3]]}, {"site": "O3", "mean": -2.02, "tensor": [[-1.73, -1.15, -0.03], [-1.05, -3.0, 0.63], [0.28, 0.62, -1.34]]}]}, "structure": {"cell": {"a": 7.699, "b": 5.089, "c": 7.319, "beta": 94.97}, "sites": [["Sr", "2a", 0, 0, 0], ["Co", "2c", 0, 0, 0.5], ["P", "4i", 0.3721, 0, 0.7037], ["O", "4i", 0.2349, 0, 0.5371], ["O", "4i", 0.3105, 0, 0.894], ["O", "8j", 0.0133, 0.2505, 0.3114]], "relaxed_in": "r²SCAN+U (U = 2.3 eV on Co)", "starting_structure": "a calculated one from the Alexandria database"}, "ground_state": {"method": "r²SCAN+U", "program": "dft", "energy_above_hull_meV_per_atom": 88, "magnetic_order": "antiferromagnetic"}, "notes_on_the_results": {"notes": ["Where the gap without exact exchange is narrow or closed, as it is here, HSE06's electronic permittivity can be far off."]}, "run_times": {"this_property": ["HSE06 single point (24 atoms, 36 k-points, spin-polarised): 8.0 min on 16 vCPUs (Intel Xeon).", "HSE06 DFPT permittivity and Born charges with their ground state (24 atoms, 36 k-points, further k-points of its own for the field's response, spin-polarised): 11 min on 32 vCPUs (Intel Xeon).", "Together these used 7.9 vCPU-hours."]}}